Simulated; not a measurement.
{"formula": "RbGeF5", "space_group": "P4/mmm", "property": "orbital make-up of the electronic states", "method": {"name": "r²SCAN, with Löwdin's projections of the states", "program": "our DFT code", "known_error": "In our tests on 61 crystals, our DFT code and VASP agreed within 0.05 eV on a centre and 1 point on a share nine times in ten, but another choice of orbitals often changes a share by 10 to 60% of itself, and typically moves a centre by 0.1 eV, or by 0.3 for an early metal's d and 0.7 for a metal's p."}, "notes": ["Our DFT code projects the states on free atoms' orbitals, made orthogonal by Löwdin's method, and our own script averages over energy, so counts and shares are approximate.", "A shell's centre is the mean energy of the middle 80% of its filled states, over all its element's atoms, and its marks are the means around their 10% and 90% points. Its count includes its share of the bonds, so a formally empty shell has one too.", "What a shell has below the lowest energy that is counted, as in the 2s bands of N, O and F, is left out, so its count can be short.", "Energies are from the valence-band top, and states are counted down to −12 eV, or −17 for Rb 4p and Ge 4s. A shell may have gaps between its marks, so its centre is a mean and needn't be a level. Weight in a distant band can pull a mark far out, and the centre too.", "The shares of the highest filled and the lowest empty state are means over any states that are degenerate with them. Those within 0.3 eV can differ, since a flatter band nearby can outweigh that state.", "These states are calculated without spin–orbit coupling, which would split Rb 4p.", "The remaining notes are on the crystal's structure and ground state.", "The gap of a halide in r²SCAN is typically 25 to 35% too narrow, by our tests."], "caution": "Some of these results are doubtful; see the notes after them.", "structure": {"cell": {"a": 5.553, "c": 3.81}, "sites": [["Rb", "1a", 0, 0, 0], ["Ge", "1d", 0.5, 0.5, 0.5], ["F", "1c", 0.5, 0.5, 0], ["F", "4k", 0.2753, 0.2753, 0.5]], "relaxed_in": "r²SCAN", "starting_structure": "a calculated one from the Alexandria database"}, "values": {"filled_shells": {"Rb 4p": {"electrons_per_atom": 6.0, "centre_eV": -6.41, "lower_mark_eV": -6.7, "upper_mark_eV": -5.9}, "Ge 4s": {"electrons_per_atom": 0.5, "centre_eV": -6.91, "lower_mark_eV": -7.8, "upper_mark_eV": -4.7}, "Ge 4p": {"electrons_per_atom": 0.7, "centre_eV": -3.98, "lower_mark_eV": -6.4, "upper_mark_eV": -2.2}, "F 2p": {"electrons_per_atom": 5.6, "centre_eV": -1.82, "lower_mark_eV": -4.5, "upper_mark_eV": -0.6}}, "shares_within_0.3_eV_of_the_valence_band_top_percent": {"F 2p": 100}, "shares_within_0.3_eV_of_the_conduction_band_bottom_percent": {"Ge 4s": 37, "F 2p": 20, "the rest": 42}, "shares_of_the_highest_filled_state_percent": {"F 2p": 100}, "shares_of_the_lowest_empty_state_percent": {"Ge 4s": 35, "F 2p": 18, "the rest": 47}}, "ground_state": {"method": "r²SCAN", "program": "our DFT code", "energy_above_hull_meV_per_atom": 20, "magnetic_order": "none"}, "notes_on_the_results": {"notes": ["The highest energy at which Rb 4p holds most of the states is −6.13 eV, with no empty range between that and the next filled states.", "The rest of the states lies in shells that aren't named, such as most elements' outer s, or in no orbital, as between the atoms. At the conduction-band bottom it is so large that the named shells are a poor description. Most metals' empty p shells aren't projected on, so their neighbours' counts and shares take in part of that weight.", "The remaining notes are on the crystal's structure and ground state.", "The crystal lies 20 meV per atom above another structure of this formula, one built by analogy with a form of RbCrF₅, in space group Pmc2_1."]}, "run_times": {"this_property": ["Our DFT code, r²SCAN single point with density of states (7 atoms, 175 k-points, 1,500-point k-mesh for the density of states): 33 s on 4 vCPUs (Intel Xeon)."]}}